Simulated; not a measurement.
{"formula": "YPd4Ga2Al", "space_group": "R-3m", "property": "orbital make-up of the electronic states", "method": {"name": "r²SCAN, with Löwdin's projections of the states", "program": "our DFT code", "known_error": "In our tests on 61 crystals, our DFT code and VASP agreed within 0.05 eV on a centre and 1 point on a share nine times in ten, but another choice of orbitals often changes a share by 10 to 60% of itself, and typically moves a centre by 0.1 eV, or by 0.3 for an early metal's d and 0.7 for a metal's p."}, "notes": ["Our DFT code projects the states on free atoms' orbitals, made orthogonal by Löwdin's method, and our own script averages over energy, so counts and shares are approximate.", "A shell's centre is the mean energy of the middle 80% of its filled states, over all its element's atoms, and its marks are the means around their 10% and 90% points. Its count includes its share of the bonds, so a formally empty shell has one too.", "Energies are from the Fermi level, and states are counted down to −12 eV, or −17 for Y 4d, Ga 4s, Ga 4p and Al 3p. A shell may have gaps between its marks, so its centre is a mean and needn't be a level. Weight in a distant band can pull a mark far out, and the centre too.", "Densities of states are of both spins, and are converged to about 5%, except beside narrow peaks and in dips. Those at the Fermi level are averaged over about 0.1 eV, so beside a steep edge they take in its tail.", "The rest of the states lies in shells that aren't named, such as most elements' outer s, or in no orbital, as between the atoms. Most metals' empty p shells aren't projected on, so their neighbours' counts and shares take in part of that weight.", "The d shell of Y is wide enough to take in part of the neighbours' states, so its weight in the filled states and at the Fermi level can be too high."], "values": {"filled_shells": {"Y 4d": {"electrons_per_atom": 1.9, "centre_eV": -2.3, "lower_mark_eV": -6.0, "upper_mark_eV": -0.3}, "Pd 4d": {"electrons_per_atom": 9.3, "centre_eV": -3.7, "lower_mark_eV": -5.4, "upper_mark_eV": -2.2}, "Ga 4s": {"electrons_per_atom": 1.1, "centre_eV": -7.07, "lower_mark_eV": -8.9, "upper_mark_eV": -2.1}, "Ga 4p": {"electrons_per_atom": 2.3, "centre_eV": -3.3, "lower_mark_eV": -6.3, "upper_mark_eV": -0.6}, "Al 3p": {"electrons_per_atom": 2.0, "centre_eV": -4.57, "lower_mark_eV": -8.3, "upper_mark_eV": -0.9}}, "states_at_the_fermi_level_per_eV_per_atom": 0.38, "mean_states_per_eV_per_atom_in_ranges_from_the_fermi_level": {"−1.5 to 0 eV": 0.4, "−0.3 to 0 eV": 0.38, "0 to 0.3 eV": 0.39, "0 to 1.5 eV": 0.4}, "shares_at_the_fermi_level_percent": {"Pd 4d": 28, "Ga 4p": 25, "Y 4d": 23, "Al 3p": 8, "Ga 4s": 5, "the rest": 12}, "states_at_the_fermi_level_per_eV_per_atom_of_its_element": {"Y 4d": 0.69, "Pd 4d": 0.21, "Ga 4s": 0.069, "Ga 4p": 0.37, "Al 3p": 0.24}}, "structure": {"cell": {"a": 4.298, "c": 25.002}, "sites": [["Y", "3a", 0, 0, 0], ["Pd", "6c", 0, 0, 0.1345], ["Pd", "6c", 0, 0, 0.4022], ["Ga", "6c", 0, 0, 0.2459], ["Al", "3b", 0, 0, 0.5]], "relaxed_in": "r²SCAN", "starting_structure": "a calculated one from the Alexandria database"}, "ground_state": {"method": "r²SCAN", "program": "our DFT code", "energy_above_hull_meV_per_atom": 62, "magnetic_order": "none"}, "notes_on_the_results": {"notes": ["Within 1.5 eV of the Fermi level the density of states, per eV and atom and averaged over about 0.1 eV, is highest (0.56) at −0.85 eV. Within 1.5 eV of the Fermi level it is lowest (0.28) at the lower end of that range."]}, "run_times": {"this_property": ["Our DFT code, r²SCAN single point with density of states (8 atoms, 10×10×10 k-mesh, 18×18×18 k-mesh for the density of states): 27 s on 16 vCPUs (AMD EPYC)."]}}